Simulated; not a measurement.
{"formula": "TaNbO5", "space_group": "Cc", "property": "refractive index and optical absorption", "method": {"name": "r²SCAN by independent particles, moved to HSE06's gap, without excitons, local fields, phonons or spin–orbit coupling", "program": "dft", "known_error": "In our tests on 54 crystals with direct gaps over 1.2 eV, it missed the refractive index measured below the gap by 3% on average, while Abbe numbers were about a quarter too high, and absorption near the edge was often only half the measured."}, "notes": ["The onsets share the error of HSE06's gap. In our tests on 35 oxides of early transition metals to which it gave over 4 eV, HSE06's gap was always wider than the measured one, mostly an edge of absorption, by 1.0 eV on average.", "The remaining notes are on the crystal's structure and ground state.", "Another structure of this formula, one from our own calculations in space group P-1, lies 47 meV per atom below the crystal.", "In a wide-gap oxide of Ti, V, Nb, Ta, Mo or W, the gap in r²SCAN is typically 0 to 15% below the measured edge of absorption, by our tests."], "values": {"refractive_index_at_long_wavelengths": 2.18, "electronic_permittivity": 4.74, "refractive_index_at_589_nm": 2.24, "refractive_index_at_589_nm_by_polarisation": {"along c": 2.14, "along b": 2.24, "perpendicular to the bc plane": 2.35}, "birefringence_at_long_wavelengths": 0.184, "birefringence_at_589_nm": 0.209, "abbe_number": 25, "onset_of_direct_absorption_at_1_per_μm_eV": 4.44, "onset_above_band_gap_eV": 0.13, "onset_of_direct_absorption_at_10_per_μm_eV": 4.82, "direct_absorption_at_589_nm_per_μm": 0, "efficiency_of_an_ideal_solar_cell_0.5_μm_thick_by_direct_absorption_percent": 0.0}, "structure": {"cell": {"a": 8.301, "b": 6.425, "c": 7.726, "beta": 117.77}, "sites": [["Ta", "4a", 0, 0.0145, 0], ["Nb", "4a", 0.0032, 0.4426, 0.3179], ["O", "4a", 0.0026, 0.0965, 0.2367], ["O", "4a", 0.0305, 0.2961, 0.9322], ["O", "4a", 0.2405, 0.4505, 0.3386], ["O", "4a", 0.2679, 0.0347, 0.6163], ["O", "4a", 0.4852, 0.2049, 0.0181]], "relaxed_in": "r²SCAN", "starting_structure": "a calculated one from the Alexandria database"}, "ground_state": {"method": "r²SCAN", "program": "dft", "energy_above_hull_meV_per_atom": 50, "magnetic_order": "none"}, "notes_on_the_results": {"notes": ["Every transition is moved up by 1.00 eV, which makes the least direct gap 4.31 eV, as in HSE06. That is also its band gap.", "The transition across r²SCAN's least direct gap, at Γ, is weak: its Kane energy 2|p|²/m is 0.35 eV, as a mean over polarisations. The first transition at that point whose mean Kane energy is 1 eV or more lies 0.47 eV higher.", "Some polarisation reaches 1 per μm at 4.33 eV, and at 4.67 eV all of them do, a spread of 0.33 eV. The first polarisation lies at 9° from c and the last along b, 90° apart.", "Up to 11 eV, the mean ε₂, smoothed, has a peak of 7.7 at 6.3 eV."]}, "run_times": {"this_property": ["HSE06 single point with band energies (14 atoms, 32 k-points, bands at 3 k-points): 29 s on 16 vCPUs (AMD EPYC).", "r²SCAN single point with independent-particle optics, 2 runs (14 atoms, 96 k-points): 32 s (1 k-point for the optics, 42 empty bands) and 5.6 min (61 empty bands) on 4 vCPUs (AMD EPYC).", "Together these used 32 vCPU-minutes."]}}